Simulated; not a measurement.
{"formula": "Cs3Al2Sb3", "space_group": "P2_1/m", "property": "self-trapping of a carrier as a small polaron", "of": {"carrier": "hole"}, "method": {"name": "r²SCAN+rVV10 supercell at one k-point, searched from several distortions in PBEsol, with the carrier's self-interaction avoided by taking its energy from an orbital of the distorted, neutral cell and its forces from a run with a twentieth of it, and corrected for the cell's size", "program": "VASP 6.6.1, with our DFT code for the permittivities, and pydefect 0.10.1 for the correction", "known_error": "In 34 cases in oxides and halides, of which only three were free holes, it agreed with measurement on whether a carrier traps itself."}, "notes": ["A starting distortion around a single atom was calculated for Sb, and for no other element.", "Only a few of the crystal's bonds and sites were distorted, so a trap elsewhere isn't ruled out.", "The values leave out spin–orbit coupling.", "The remaining notes are on the crystal's structure and ground state.", "Without spin–orbit coupling, a narrow gap in r²SCAN+rVV10 of a compound of Sb, Te, Hg or Tl can be too wide as well as too narrow."], "caution": "Some of these results are doubtful; see the notes after them.", "structure": {"cell": {"a": 8.562, "b": 6.374, "c": 11.609, "beta": 109.52}, "sites": [["Cs", "2e", 0.0352, 0.25, 0.1455], ["Cs", "2e", 0.3499, 0.25, 0.9416], ["Cs", "2e", 0.9632, 0.25, 0.5973], ["Al", "4f", 0.4886, 0.4992, 0.3476], ["Sb", "2e", 0.3171, 0.25, 0.4629], ["Sb", "2e", 0.6812, 0.25, 0.2682], ["Sb", "2e", 0.718, 0.25, 0.8219]], "relaxed_in": "r²SCAN+rVV10", "starting_structure": "a guess, made by putting other elements into another crystal's structure, and relaxing or resizing it with learned potentials"}, "values": {"trapping_energy_eV": 0.0}, "ground_state": {"method": "r²SCAN+rVV10", "program": "our DFT code", "energy_above_hull_meV_per_atom": 0, "magnetic_order": "none"}, "notes_on_the_results": {"notes": ["The supercell has 48 atoms, and its images lie 10.7 Å apart. In that cell, at one mean-value k-point, away from Γ, VASP relaxed three starting distortions with PBEsol, in which none bound the hole, and then the likeliest of them with r²SCAN+rVV10. In r²SCAN+rVV10, at that k-point, the undistorted cell's highest filled orbital is 87% on Sb and 10% on Cs, counting only what lies within spheres about the atoms.", "No self-trapped hole was found. Held on and around one Sb (one with 2 Al and 7 Cs neighbours), it costs 0.05 eV more than a free hole at the valence-band top, and is on the verge of spreading out. So the trapping energy is given as 0, though that cost is within this method's error. A large polaron, wider than the cell, isn't ruled out."]}, "run_times": {"this_property": ["Our DFT code, r²SCAN single point (16 atoms, 18 k-points): 5 s on 4 vCPUs (AMD EPYC).", "Our DFT code, r²SCAN single point (16 atoms, 72 k-points): 6 s on 16 vCPUs (AMD EPYC).", "Our DFT code, r²SCAN single point with band energies, 2 runs (16 atoms, 18 k-points): 6 s (bands at 27 k-points) and 8 s (bands at 56 k-points) on 16 vCPUs (AMD EPYC).", "Our DFT code, r²SCAN DFPT Γ-point phonons, permittivity and Born charges with their ground state (16 atoms, 36 k-points, further k-points of its own for the field's response): 71 s on 16 vCPUs (AMD EPYC).", "pydefect, finite-size charge corrections: 3 s on 4 vCPUs (AMD EPYC)."]}}